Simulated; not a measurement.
{"formula": "YICl2", "space_group": "C2/m", "property": "band gap", "method": {"name": "HSE06, without phonons or spin–orbit coupling, but for the values that name the coupling", "program": "dft"}, "notes": ["HSE06's band edges were sought on its k-mesh, at points where the ground state's bands lie at or near their edges, and where its own levels pointed to a narrower gap. So a place that symmetry doesn't fix is usually taken from those bands, and is only rough.", "The change that spin–orbit coupling makes to the gap is from HSE06 made self-consistent with it.", "Coordinates of k are in the reciprocal axes of the conventional cell."], "values": {"band_gap_eV": 4.38, "gap_type": "indirect", "valence_top_at": "near k = (0.27, 1, −0.52)", "conduction_bottom_at": "zone-boundary point k = (0, 1, 0)", "least_direct_gap_eV": 4.58, "least_direct_gap_at": "near k = (0.15, 1, −0.18)", "band_gap_with_spin_orbit_eV": 4.16, "least_direct_gap_with_spin_orbit_eV": 4.34}, "structure": {"cell": {"a": 6.738, "b": 12.883, "c": 6.453, "beta": 101.52}, "sites": [["Y", "4g", 0, 0.1686, 0], ["I", "4i", 0.2237, 0, 0.2785], ["Cl", "8j", 0.2767, 0.1888, 0.7659]], "relaxed_in": "r²SCAN+rVV10", "starting_structure": "a calculated one from the Open Quantum Materials Database"}, "ground_state": {"method": "r²SCAN+rVV10", "program": "dft", "energy_above_hull_meV_per_atom": 22, "band_gap_eV": 3.71, "band_gap_with_spin_orbit_eV": 3.52, "magnetic_order": "none"}, "notes_on_the_results": {"on_the_method": {"known_error": "In our tests on ten ionic halides to which it gave 4 to 6 eV, HSE06 was 1.1 to 2.6 eV narrower than the measured band gap."}}, "run_times": {"this_property": ["HSE06 single point with band energies, 2 runs (8 atoms): 13 s (3×3×3 k-mesh, bands at 7 k-points) and 18 s (20 k-points, bands at 2 k-points) on 16 vCPUs (Intel Xeon).", "HSE06+SOC single point with band energies (8 atoms, 20 k-points, bands at 2 k-points): 55 s on 16 vCPUs (AMD EPYC).", "Together these used 23 vCPU-minutes."]}}